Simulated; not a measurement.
{"series": "Loss of a proton from Al(III) with 1 × ethylenediaminetetraacetate, at a net charge of q", "what_changes": "the net charge q, by protons", "about": "These values are gathered from the members' own records, and the series may have further members that aren't given here. A pair of members is compared in the methods that have both. The methods disagree on it if two put it in opposite orders, each by more than any stated margin, and it's otherwise too close to tell if one is within that margin. Signs are counted likewise. A percentage is null where the mean size is within the margin. Agreement between methods doesn't show that they're right.", "quantities": [{"quantity": "pKa, with 12 outer waters", "methods_and_checks": ["Single points in def2-TZVPD and SMD water, with any CCSD(T) in a local approximation (DLPNO) and near its basis limit, on B3LYP-D4's structures and vibrations of the lowest forms that a learned potential proposed, at 25 °C. Any CCSD(T) has ωB97M-V's outer waters. All methods share their arrangements, which scatter by about 6 kJ/mol a solute, so small differences between members may be chance. Against 183 pKa values of complexes and oxoacids that were measured, or follow from measured constants, ωB97M-V's values with 12 outer waters were 1.6 powers of ten off on average (26% of their mean size), with a mean error of −0.3. The other methods' average misses were: PBE0-D3(BJ) 2.2, r²SCAN-D4 2.6, CCSD(T) 2.1 (on 81). Between like-charged cases that differ only in the ion or the ligand, the 1548 changes were off by 55% of their measured mean size, and 90% of the 1221 of a power of ten or more had the right sign. Within one oxidation state, the 563 changes were off by 80% of their measured mean size, and 85% of the 362 of a power of ten or more had the right sign. The check of ωB97M-V, whose marks were 2 powers of ten, 50% and 85%, was missed. "], "members": [{"member": "q = 0", "note": "[Al(C₁₀H₁₃N₂O₈)(H₂O)] ⇌ [Al(C₁₀H₁₂N₂O₈)]⁻ + H₂O + H⁺.", "ωB97M-V": 1.2, "PBE0-D3(BJ)": 1.1, "r²SCAN-D4": 1.9}, {"member": "q = −1", "note": "[Al(C₁₀H₁₂N₂O₈)]⁻ + H₂O ⇌ [Al(C₁₀H₁₂N₂O₈)(OH)]²⁻ + H⁺.", "ωB97M-V": 6.2, "PBE0-D3(BJ)": 7.1, "r²SCAN-D4": 4.7}], "agreement": {"margin": 0.5, "all methods": {"on_each_member's_sign": {"agree": 2, "disagree": 0}, "on_each_pair's_order": {"agree": 1, "disagree": 0}}, "PBE0-D3(BJ) against ωB97M-V": {"on_each_member's_sign": {"agree": 2, "disagree": 0}, "on_each_pair's_order": {"agree": 1, "disagree": 0}, "mean_difference": 0.4, "mean_absolute_difference_as_percent_of_the_mean_size": 13.5, "mean_absolute_difference_in_changes_between_members_as_percent_of_their_mean_size": 20.0}, "r²SCAN-D4 against ωB97M-V": {"on_each_member's_sign": {"agree": 2, "disagree": 0}, "on_each_pair's_order": {"agree": 1, "disagree": 0}, "mean_difference": -0.4, "mean_absolute_difference_as_percent_of_the_mean_size": 29.7, "mean_absolute_difference_in_changes_between_members_as_percent_of_their_mean_size": 44.0}}}, {"quantity": "pKa, with no outer waters", "methods_and_checks": ["Single points in def2-TZVPD and SMD water, with any CCSD(T) in a local approximation (DLPNO) and near its basis limit, on B3LYP-D4's structures and vibrations of the lowest forms that a learned potential proposed, at 25 °C. Each species' form was chosen by ωB97M-V, allowing for outer waters, and so needn't be its lowest without them, or in another method. Against 184 pKa values of complexes and oxoacids that were measured, or follow from measured constants, ωB97M-V's values with no outer waters were 3.7 powers of ten off on average (61% of their mean size), with a mean error of −1.6. The other methods' average misses were: PBE0-D3(BJ) 3.7, r²SCAN-D4 3.6, LC-ωPBE-D3(BJ) 3.8, CCSD(T) 4.3 (on 98). Between like-charged cases that differ only in the ion or the ligand, the 1583 changes were off by 91% of their measured mean size, and 87% of the 1256 of a power of ten or more had the right sign. Within one oxidation state, the 564 changes were off by 118% of their measured mean size, and 85% of the 363 of a power of ten or more had the right sign. The check of ωB97M-V, whose marks were 2 powers of ten, 50% and 85%, was missed. "], "members": [{"member": "q = 0", "note": "[Al(C₁₀H₁₃N₂O₈)(H₂O)] ⇌ [Al(C₁₀H₁₂N₂O₈)]⁻ + H₂O + H⁺.", "ωB97M-V": -5.2, "PBE0-D3(BJ)": -2.1, "r²SCAN-D4": -2.7, "LC-ωPBE-D3(BJ)": -3.1}, {"member": "q = −1", "note": "[Al(C₁₀H₁₂N₂O₈)]⁻ + H₂O ⇌ [Al(C₁₀H₁₂N₂O₈)(OH)]²⁻ + H⁺.", "ωB97M-V": 11.4, "PBE0-D3(BJ)": 14.5, "r²SCAN-D4": 12.6, "LC-ωPBE-D3(BJ)": 15.0}], "agreement": {"margin": 0.5, "all methods": {"on_each_member's_sign": {"agree": 2, "disagree": 0}, "on_each_pair's_order": {"agree": 1, "disagree": 0}}, "PBE0-D3(BJ) against ωB97M-V": {"on_each_member's_sign": {"agree": 2, "disagree": 0}, "on_each_pair's_order": {"agree": 1, "disagree": 0}, "mean_difference": 3.1, "mean_absolute_difference_as_percent_of_the_mean_size": 37.3, "mean_absolute_difference_in_changes_between_members_as_percent_of_their_mean_size": 0.0}, "r²SCAN-D4 against ωB97M-V": {"on_each_member's_sign": {"agree": 2, "disagree": 0}, "on_each_pair's_order": {"agree": 1, "disagree": 0}, "mean_difference": 1.85, "mean_absolute_difference_as_percent_of_the_mean_size": 22.3, "mean_absolute_difference_in_changes_between_members_as_percent_of_their_mean_size": 7.8}, "LC-ωPBE-D3(BJ) against ωB97M-V": {"on_each_member's_sign": {"agree": 2, "disagree": 0}, "on_each_pair's_order": {"agree": 1, "disagree": 0}, "mean_difference": 2.85, "mean_absolute_difference_as_percent_of_the_mean_size": 34.3, "mean_absolute_difference_in_changes_between_members_as_percent_of_their_mean_size": 9.0}}}]}